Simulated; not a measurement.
{"formula": "MgHgSe2", "space_group": "Cm", "property": "orbital make-up of the electronic states", "method": {"name": "r²SCAN+rVV10, with Löwdin's projections of the states", "program": "our DFT code", "known_error": "In our tests on 61 crystals, our DFT code and VASP agreed within 0.05 eV on a centre and 1 point on a share nine times in ten, but another choice of orbitals often changes a share by 10 to 60% of itself, and typically moves a centre by 0.1 eV, or by 0.3 for an early metal's d and 0.7 for a metal's p."}, "notes": ["Our DFT code projects the states on free atoms' orbitals, made orthogonal by Löwdin's method, and our own script averages over energy, so counts and shares are approximate.", "A shell's centre is the mean energy of the middle 80% of its filled states, over all its element's atoms, and its marks are the means around their 10% and 90% points. Its count includes its share of the bonds, so a formally empty shell has one too.", "Energies are from the valence-band top, and states are counted down to −17 eV. A shell may have gaps between its marks, so its centre is a mean and needn't be a level. Weight in a distant band can pull a mark far out, and the centre too.", "The shares of the highest filled and the lowest empty state are means over any states that are degenerate with them. Those within 0.3 eV can differ, since a flatter band nearby can outweigh that state.", "These states are calculated without spin–orbit coupling, which would split Hg 5d and Se 4p.", "The remaining notes are on the crystal's structure and ground state.", "Without spin–orbit coupling, a narrow gap in r²SCAN+rVV10 of a compound of Sb, Te, Hg or Tl can be too wide as well as too narrow."], "caution": "Some of these results are doubtful; see the notes after them.", "structure": {"cell": {"a": 7.422, "b": 3.966, "c": 7.361, "beta": 113.04}, "sites": [["Mg", "2a", 0, 0, 0], ["Hg", "2a", -0.0147, 0, 0.4928], ["Se", "2a", 0.2511, 0, 0.8348], ["Se", "2a", 0.625, 0, 0.2738]], "relaxed_in": "r²SCAN+rVV10", "starting_structure": "a calculated one from the Alexandria database"}, "values": {"filled_shells": {"Hg 5d": {"electrons_per_atom": 9.9, "centre_eV": -6.35, "lower_mark_eV": -6.8, "upper_mark_eV": -5.5}, "Se 4p": {"electrons_per_atom": 5.2, "centre_eV": -1.97, "lower_mark_eV": -4.8, "upper_mark_eV": -0.5}}, "shares_within_0.3_eV_of_the_valence_band_top_percent": {"Se 4p": 92, "Hg 5d": 4, "the rest": 4}, "shares_within_0.3_eV_of_the_conduction_band_bottom_percent": {"Se 4p": 27, "Hg 5d": 3, "the rest": 70}, "shares_of_the_highest_filled_state_percent": {"Se 4p": 90, "Hg 5d": 5, "the rest": 6}, "shares_of_the_lowest_empty_state_percent": {"Se 4p": 20, "Hg 5d": 3, "the rest": 76}}, "ground_state": {"method": "r²SCAN+rVV10", "program": "our DFT code", "energy_above_hull_meV_per_atom": 58, "magnetic_order": "none"}, "notes_on_the_results": {"notes": ["The rest of the states lies in shells that aren't named, such as most elements' outer s, or in no orbital, as between the atoms. At the conduction-band bottom it is so large that the named shells are a poor description. Most metals' empty p shells aren't projected on, so their neighbours' counts and shares take in part of that weight.", "The remaining notes are on the crystal's structure and ground state.", "Another structure of this formula, one from Alexandria in space group Pmn2_1, lies 24 meV per atom below the crystal."]}, "run_times": {"this_property": ["Our DFT code, r²SCAN+rVV10 single point with density of states (4 atoms, 8×8×8 k-mesh, 17×17×17 k-mesh for the density of states): 34 s on 16 vCPUs (AMD EPYC)."]}}